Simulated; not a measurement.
{"reaction": "[Hf(OH)₆]²⁻ + C₄H₆O₆ ⇌ [Hf(C₄H₃O₆)(OH)₃(H₂O)]²⁻ + 2 H₂O", "what": "Exchange of hydroxide, oxide or water for C₄H₆O₆, to give Hf(IV) with 1 × L-tartrate, at a net charge of −2", "ligand": {"name": "L-tartrate", "as_a_neutral_molecule": "C₄H₆O₆", "SMILES_without_its_movable_protons,_and_with_its_donors_numbered": "[O-:2]C(=[O:3])[C@H]([O-:1])[C@@H]([O-:6])C([O-:4])=[O:5]"}, "about": "An equilibrium in water at 25 °C and infinite dilution, of the sort that decides what wet etches, cleans and polishes dissolve and keep in solution. A complex here has one central atom, and is given in its lowest form found, with whatever number of bound waters that has. Ions and ligands are crossed to fill series, so many of these species would really precipitate, polymerise or react further, or form too slowly to be seen, and none of that is considered.", "series": ["Exchange of hydroxide, oxide or water for C₄H₆O₆, to give M(IV) with 1 × L-tartrate, at a net charge of −2", "Exchange of hydroxide, oxide or water for L, with a charge of 0, to give Hf(IV) with 1 × L, at a net charge of −2", "Exchange of hydroxide, oxide or water for C₄H₆O₆, to give Hf(IV) with n × L-tartrate, at a net charge of −2", "Exchange of hydroxide, oxide or water for C₄H₆O₆, to give Hf(IV) with 1 × L-tartrate, at a net charge of q"], "method": {"solvent": "There are two models of the water, both inside a continuum. The fuller one gives each solute 12 explicit outer waters, beyond any that are bound to its centre. The other has no outer waters. The continuum has no hydrogen bonds, and hydrates small or highly charged ions too weakly, so without outer waters a reaction that neutralises charge is often too favourable by many powers of ten.", "structures": "The learned potential OrbMol-v2, with a cheap continuum and corrections from DFT, searched the number of bound waters, the donors, the protons' places, the shape and the conformation. The lowest forms were then relaxed in B3LYP-D4 by PySCF, in C-PCM water with SMD's radii, with def2-SVP on H to F, def2-TZVP on heavier atoms (less the main groups' f functions), and diffuse functions on N, chalcogens and halogens. They were ranked by their free energy in ωB97M-V, the main method, less 8 kJ/mol for each bound water, which is our estimate of its gain from outer waters. The lowest was given outer waters, as were any close second and any likely form with one or two more bound waters, which may last only among outer ones. The lowest of those was then taken, by that method and the potential's vibrations, or by DFT's own where those were in doubt. It's used in every method. The model with no outer waters uses the form from which that cluster was begun, which needn't be its own lowest. Except under its clusters, a species is described below as it is with no outer waters.", "outer_waters": "The learned potential searched about 250 arrangements of the outer waters on that form, and B3LYP-D4 relaxed the whole of the likeliest cluster in which the solute keeps its protons and ligands. Its vibrations are from one-sided differences of DFT's forces, less the potential's estimate of their anharmonic error. A solute X has the chemical potential of X(H₂O)₁₂, less that of (H₂O)₁₂ at a twelfth of the liquid's concentration. One minimum so stands for the liquid's many arrangements. Bound waters may come off as it relaxes, which leaves more than 12 outer ones, and those further ones are subtracted at water's own chemical potential. The solute's conformation isn't searched again among the waters, so it may keep an inner hydrogen bond that they would really open. A free ligand, or an ion with only water's ligands, usually has the mean of two or three independent searches. Any CCSD(T) value with outer waters is ωB97M-V's, plus what CCSD(T) changes in the reaction without them, in which each proton is for this counted as H₃O⁺ less H₂O. There is none if a species has another form among the waters.", "free_energies": "All methods share the terms for nuclear motion: a rigid rotor with B3LYP-D4's unscaled harmonic vibrations, from differences of its forces, with Grimme's free-rotor entropy for modes under about 100 cm⁻¹. Small imaginary wavenumbers, which waters' nearly free turns often give, count as real. The terms include the spin's multiplicity and the symmetry number, which for a complex and its clusters is that of its donors on the nearest ideal polyhedron, halved if it's chiral and its ligand isn't. A linear complex has the whole molecule's, if that is larger. Other forms, conformers and orbital degeneracy aren't counted. Solutes are at 1 mol/L, and water is the pure liquid.", "stand_ins": "So it searched again, with a closed-shell element standing in for the centre, for the forms and outer waters of [Hf(OH)₆]²⁻, and for the forms and outer waters of [Hf(C₄H₃O₆)(OH)₃(H₂O)]²⁻. DFT relaxed both results with the real element, and the second was taken if it was clearly lower or a new form.", "energies": "Final energies are single points by PySCF, in the def2-TZVPD basis with density fitting, in SMD's continuum of water at 25 °C, with SMD18's radii for Br and I and at least 2 Å for each metal. Elements past Kr have def2's scalar-relativistic core potentials, and there is no other relativity, no spin–orbit coupling and no counterpoise correction. The second continuum is C-PCM, with 1.2 times the van der Waals radii (1.32 Å for H, and at least 2.4 Å for metals) and no surface tensions. The values in a vacuum are on the same structures. There most ions with two or more negative charges don't bind their last electrons, which only the basis holds in. CCSD(T) is a composite estimate of its basis limit in a vacuum, with ωB97M-V's solvation energy added: Hartree–Fock in quadruple zeta, MP2's correlation extrapolated from triple and quadruple zeta (both by PySCF), and Psi4's DLPNO-CCSD(T) less its local MP2 in triple zeta, with its normal cut-offs, but for a tight one on pairs and looser ones on triples. The bases are jun-cc-pV(n+d)Z for H, B to F and Al to Cl, cc-pwCVnZ for the d block, and aug-cc-pwCVnZ less its highest diffuse shell for the heavier p block, with core potentials from Cu on. The d block's outer cores and the heavier p block's d shells are correlated, and other cores are frozen. On 14 small reactions of ours, the local approximation was 0.014 eV (0.6% of their mean size) from canonical CCSD(T) on average, and at most 0.04 eV (3%), and bound every complex a little too weakly.", "water": "With outer waters, a water molecule's chemical potential is the step from (H₂O)₁₂ to (H₂O)₁₃, by the means of about 16 searches of each. Without them, it's that of one molecule in the continuum, at 55.34 mol/L.", "properties": "Charges, spins and Wiberg's bond orders are of ωB97M-V's orbitals in SMD, in intrinsic atomic orbitals that are built on the free atoms' Hartree–Fock orbitals. The frontier levels are that calculation's too, where the lowest empty one is often a diffuse state, and the dipole is about the centre of mass.", "tests": "Of 464 species that were searched again with twice the starts, 13 came out over 14 kJ/mol lower with outer waters, which is 2.5 powers of ten in a constant, and 13 as much higher. The largest fall was 25 kJ/mol. Of 925 searches of outer waters on ions that had several, 1 ended over 25 kJ/mol above their middle one, or the lower of two. Such a stray is left out, but wouldn't be noticed in a complex with a ligand, which nearly always has only one. In 189 reactions with no outer waters, ωB97M-V/def2-QZVPPD was 2.9 kJ/mol from the main method on average (4.2% of their free energies' mean size). In 189 reactions with no outer waters, ωB97M-V by Psi4 was 0.9 kJ/mol from the main method on average (1.3% of their free energies' mean size).", "runs": "The runs below include those on rival forms, whose warnings needn't apply to the forms that are used."}, "doubts": ["Some of these results are doubtful; see the notes after them."], "results": [{"model": "with 12 outer waters", "equation": "[Hf(OH)₆]²⁻ + C₄H₆O₆ ⇌ [Hf(C₄H₃O₆)(OH)₃(H₂O)]²⁻ + 2 H₂O", "known_error": "We found too few measured constants of this sort to check it. As a rough guide, this is the check of our binding constants. Against 553 binding constants that were measured, or follow from measured constants, ωB97M-V's values with 12 outer waters were 2.5 powers of ten off on average (50% of their mean size), with a mean error of +1.8.", "scatter": "Independent searches of one solute's outer waters scatter by about 6 kJ/mol, which here is a standard deviation of about 1.3 in the value.", "log₁₀ K of exchange": {"ωB97M-V": 16.6, "PBE0-D3(BJ)": 18.1, "r²SCAN-D4": 15.5, "CCSD(T)": 17.3}, "agreement": "The 4 methods agree in sign, and span 2.6, or 16% of ωB97M-V's value. They share the structures and the model of the water, whose errors aren't in that spread."}, {"model": "with no outer waters", "equation": "[Hf(OH)₆]²⁻ + C₄H₆O₆ ⇌ [Hf(C₄H₃O₆)(OH)₃(H₂O)]²⁻ + 2 H₂O", "known_error": "We found too few measured constants of this sort to check it. As a rough guide, this is the check of our binding constants. Against 553 binding constants that were measured, or follow from measured constants, ωB97M-V's values with no outer waters were 9.3 powers of ten off on average (185% of their mean size), with a mean error of +9.3.", "log₁₀ K of exchange": {"ωB97M-V": 22.8, "PBE0-D3(BJ)": 24.4, "r²SCAN-D4": 23.8, "LC-ωPBE-D3(BJ)": 23.6, "CCSD(T)": 23.4}, "agreement": "The 5 methods agree in sign, and span 1.6, or 7% of ωB97M-V's value. They share the structures and the model of the water, whose errors aren't in that spread.", "in_another_continuum": {"ωB97M-V in C-PCM": 25.3}}], "free_energy's_parts_kJ_per_mol": {"ωB97M-V energy in a vacuum": -268.9, "ωB97M-V SMD solvation": 146.7, "B3LYP-D4 nuclear motion, with spin and symmetry": -8.0, "total with no outer waters": -130.2, "ωB97M-V change to the model with outer waters": 35.3, "total with 12 outer waters": -94.9}, "species": [{"species": "[Hf(OH)₆]²⁻", "spin": "singlet", "coordination_number": 6, "shape": "octahedral", "bonds_to_the_centre": [{"donor": "OH", "B3LYP-D4_lengths_Å": [2.108, 2.112, 2.114, 2.118, 2.126, 2.126], "ωB97M-V_bond_orders": [0.65, 0.64, 0.63, 0.62, 0.61, 0.61]}], "ωB97M-V_charges_e": {"Hf": 1.63, "OH, on average": -0.6}, "most_positive_proton": {"on": "O", "ωB97M-V_charge_e": 0.374, "B3LYP-D4_bond_length_Å": 0.967}, "ωB97M-V_levels_eV": {"highest filled": -9.742, "lowest empty": 0.902}, "ωB97M-V_dipole_D": 4.45, "ωB97M-V_SMD_solvation_energy_kJ_per_mol": -929.7, "CCSD_T1_diagnostic": 0.016, "B3LYP-D4_zero_point_energy_kJ_per_mol": 187.4, "B3LYP-D4_symmetric_stretch_of_the_bonds_to_the_centre_cm⁻¹": 537, "symmetry_number": 24, "searched": {"relaxations by the learned potential": 528, "constitutions ranked by DFT": 17, "forms that DFT began to relax": 11}, "its_clusters_with_outer_waters": [{"hydrogen_bonds_given_to_the_outer_waters": 6, "hydrogen_bonds_taken_from_them": 11, "ωB97M-V_charge_on_them_e": -0.8, "B3LYP-D4_bonds_to_the_centre_Å": {"OH": [2.093, 2.116, 2.118, 2.132, 2.136, 2.139]}, "ωB97M-V_chemical_potential_less_that_with_no_outer_waters_kJ_per_mol": -43.4}, {"hydrogen_bonds_given_to_the_outer_waters": 4, "hydrogen_bonds_taken_from_them": 11, "ωB97M-V_charge_on_them_e": -0.84, "B3LYP-D4_bonds_to_the_centre_Å": {"OH": [2.063, 2.105, 2.118, 2.138, 2.14, 2.162]}, "ωB97M-V_chemical_potential_less_that_with_no_outer_waters_kJ_per_mol": -56.5}, {"hydrogen_bonds_given_to_the_outer_waters": 4, "hydrogen_bonds_taken_from_them": 11, "ωB97M-V_charge_on_them_e": -0.83, "B3LYP-D4_bonds_to_the_centre_Å": {"OH": [2.102, 2.112, 2.114, 2.127, 2.134, 2.139]}, "ωB97M-V_chemical_potential_less_that_with_no_outer_waters_kJ_per_mol": -53.1}]}, {"species": "C₄H₆O₆", "spin": "singlet", "the_ligands'_movable_protons_are_on": {"carboxyl O": 2, "alcohol O": 2}, "most_positive_proton": {"on": "O", "ωB97M-V_charge_e": 0.438, "B3LYP-D4_bond_length_Å": 0.977}, "ωB97M-V_most_negative_donor's_charge_e": -0.63, "ωB97M-V_levels_eV": {"highest filled": -10.452, "lowest empty": 0.773}, "ωB97M-V_dipole_D": 5.71, "ωB97M-V_SMD_solvation_energy_kJ_per_mol": -78.4, "CCSD_T1_diagnostic": 0.0147, "B3LYP-D4_zero_point_energy_kJ_per_mol": 299.2, "symmetry_number": 1, "searched": {"relaxations by the learned potential": 220, "constitutions ranked by DFT": 1, "forms that DFT began to relax": 5}, "its_clusters_with_outer_waters": [{"hydrogen_bonds_given_to_the_outer_waters": 3, "hydrogen_bonds_taken_from_them": 6, "ωB97M-V_charge_on_them_e": 0.05, "ωB97M-V_chemical_potential_less_that_with_no_outer_waters_kJ_per_mol": 4.9}, {"hydrogen_bonds_given_to_the_outer_waters": 4, "hydrogen_bonds_taken_from_them": 5, "ωB97M-V_charge_on_them_e": 0.13, "ωB97M-V_chemical_potential_less_that_with_no_outer_waters_kJ_per_mol": 5.6}, {"hydrogen_bonds_given_to_the_outer_waters": 3, "hydrogen_bonds_taken_from_them": 4, "ωB97M-V_charge_on_them_e": 0.14, "ωB97M-V_chemical_potential_less_that_with_no_outer_waters_kJ_per_mol": -3.9}]}, {"species": "[Hf(C₄H₃O₆)(OH)₃(H₂O)]²⁻", "spin": "singlet", "coordination_number": 6, "shape": "distorted octahedral", "opposite_each_other": ["H₂O and OH", "OH and alcohol O of C₄H₃O₆", "OH and carboxyl O of C₄H₃O₆"], "bonds_to_the_centre": [{"donor": "alcohol O of C₄H₃O₆", "B3LYP-D4_lengths_Å": [2.068], "ωB97M-V_bond_orders": [0.68]}, {"donor": "carboxyl O of C₄H₃O₆", "B3LYP-D4_lengths_Å": [2.235], "ωB97M-V_bond_orders": [0.39]}, {"donor": "OH", "B3LYP-D4_lengths_Å": [2.034, 2.038, 2.064], "ωB97M-V_bond_orders": [0.79, 0.78, 0.7]}, {"donor": "H₂O", "B3LYP-D4_lengths_Å": [2.317], "ωB97M-V_bond_orders": [0.31]}], "ωB97M-V_charges_e": {"Hf": 1.68, "C₄H₃O₆": -2.18, "OH, on average": -0.53, "H₂O": 0.07}, "the_ligands'_movable_protons_are_on": {"alcohol O": 1}, "most_positive_proton": {"on": "O", "ωB97M-V_charge_e": 0.42, "B3LYP-D4_bond_length_Å": 0.969}, "ωB97M-V_levels_eV": {"highest filled": -9.296, "lowest empty": 0.825}, "ωB97M-V_dipole_D": 16.05, "ωB97M-V_SMD_solvation_energy_kJ_per_mol": -799.8, "CCSD_T1_diagnostic": 0.0162, "B3LYP-D4_zero_point_energy_kJ_per_mol": 366.8, "symmetry_number": 1, "searched": {"relaxations by the learned potential": 528, "constitutions ranked by DFT": 64, "forms that DFT began to relax": 18}, "other_forms": [{"form": "[Hf(C₄H₃O₆)(OH)₃]²⁻", "spin": "singlet", "shape": "octahedral", "donors": {"carboxyl O of C₄H₃O₆": 2, "alcohol O of C₄H₃O₆": 1, "OH": 3}, "the_ligands'_movable_protons_are_on": {"alcohol O": 1}, "free_energy_above_it_with_no_outer_waters_kJ_per_mol": {"ωB97M-V": -18.8, "PBE0-D3(BJ)": -16.7, "r²SCAN-D4": -14.8, "LC-ωPBE-D3(BJ)": -21.2}}], "B3LYP-D4_harmonic_wavenumbers_cm⁻¹": "38 52 74 83 89 110 128 134 146 150 154 171 188 199 207 220 225 246 261 320 328 366 397 417 419 435 445 479 501 519 523 533 565 575 617 657 686 777 850 879 920 964 1059 1093 1145 1197 1285 1305 1327 1346 1394 1450 1594 1613 1633 2946 2986 3025 3583 3809 3817 3836 3842", "B3LYP-D4_atoms_Å": "Hf 0.000 0.000 0.000; O 0.818 4.071 -1.028; C 0.621 2.848 -0.968; O 0.277 2.216 0.100; C 0.763 1.963 -2.223; O 0.548 0.629 -1.892; C 2.110 2.187 -2.969; O 1.964 3.182 -3.969; C 3.312 2.543 -2.068; O 3.549 1.815 -1.061; O 3.998 3.534 -2.418; H -0.011 2.319 -2.931; H 2.348 1.216 -3.441; O -0.067 0.213 2.052; O 0.194 -2.013 -0.255; O -2.003 0.041 -0.348; O 2.300 -0.019 0.275; H 2.730 3.776 -3.836; H -0.289 -0.579 2.563; H 1.049 -2.462 -0.271; H -2.654 -0.060 0.360; H 2.761 0.683 -0.288; H 2.622 0.099 1.182", "forms_compared_with_outer_waters": {"about": "Each is from its own search, and as DFT left it. Their free energies are by ωB97M-V and the learned potential's vibrations, and are unsure by about 10 kJ/mol. ", "forms": [{"form": "[Hf(C₄H₃O₆)(OH)₃(H₂O)]²⁻", "spin": "singlet", "shape": "octahedral", "donors": {"carboxyl O of C₄H₃O₆": 1, "alcohol O of C₄H₃O₆": 1, "OH": 3, "H₂O": 1}, "the_ligands'_movable_protons_are_on": {"alcohol O": 1}, "free_energy_kJ_per_mol": 0}, {"form": "[Hf(C₄H₃O₆)(OH)₃]²⁻", "spin": "singlet", "shape": "octahedral", "donors": {"carboxyl O of C₄H₃O₆": 2, "alcohol O of C₄H₃O₆": 1, "OH": 3}, "the_ligands'_movable_protons_are_on": {"alcohol O": 1}, "free_energy_kJ_per_mol": 8}]}, "its_clusters_with_outer_waters": [{"hydrogen_bonds_given_to_the_outer_waters": 3, "hydrogen_bonds_taken_from_them": 10, "ωB97M-V_charge_on_them_e": -0.58, "B3LYP-D4_bonds_to_the_centre_Å": {"alcohol O of C₄H₃O₆": [2.074], "carboxyl O of C₄H₃O₆": [2.254], "OH": [2.032, 2.052, 2.053], "H₂O": [2.291]}, "ωB97M-V_chemical_potential_less_that_with_no_outer_waters_kJ_per_mol": -31.6}], "the_first_cluster's_B3LYP-D4_atoms_Å": "Hf 0.000 0.000 0.000; O 0.993 4.095 -0.823; C 0.690 2.887 -0.845; O 0.262 2.233 0.171; C 0.793 2.071 -2.142; O 0.496 0.737 -1.874; C 2.150 2.215 -2.886; O 2.016 3.085 -3.997; C 3.330 2.649 -2.003; O 3.543 1.980 -0.952; O 4.013 3.621 -2.410; H 0.039 2.506 -2.827; H 2.390 1.198 -3.242; O -0.123 0.003 2.049; O 0.230 -1.968 -0.538; O -2.019 0.084 -0.216; O 2.251 0.096 0.415; H 2.796 3.673 -3.973; H 0.594 0.390 2.583; H 1.049 -2.437 -0.326; H -2.558 0.177 0.589; H 2.716 0.758 -0.170; H 2.437 0.386 1.346; O 1.368 5.114 1.740; H 0.617 4.659 2.181; H 1.273 4.816 0.805; O 5.766 5.070 -0.908; H 5.163 4.535 -1.484; H 6.631 5.031 -1.345; O -3.076 0.281 -2.755; H -2.744 0.222 -1.827; H -2.284 0.076 -3.296; O -0.741 3.408 2.461; H -0.413 2.941 1.657; H -0.572 2.789 3.187; O -0.600 -0.321 -4.056; H -0.169 0.068 -3.246; H -0.550 -1.288 -3.876; O 0.875 1.235 -5.905; H 1.282 1.921 -5.340; H 0.382 0.654 -5.284; O 2.420 0.999 2.964; H 2.980 0.536 3.604; H 2.751 1.941 2.945; O 5.253 2.998 0.911; H 5.580 3.793 0.436; H 4.664 2.577 0.236; O -0.486 -2.899 -2.996; H -0.217 -2.578 -2.093; H 0.243 -3.467 -3.286; O 3.361 3.510 2.819; H 4.066 3.402 2.131; H 2.684 4.103 2.412; O -2.721 0.408 2.666; H -3.061 -0.415 3.047; H -1.746 0.251 2.544; O 1.189 6.024 -2.791; H 1.138 5.286 -2.142; H 0.906 6.803 -2.291"}], "notes_on_the_results": {"doubts": ["[Hf(OH)₆]²⁻: In a cluster with outer waters: It has an imaginary wavenumber of 114i cm⁻¹, which was counted as real, so it may not be a minimum."]}, "run_times": ["a search by a learned potential (OrbMol-v2, with a cheap continuum), with single points by B3LYP-D4 in C-PCM water in PySCF, 2 runs (3 to 13 atoms): 18 to 132 s each on 8 vCPUs (AMD EPYC).", "relaxation of the likeliest forms by B3LYP-D4 in C-PCM water, in PySCF, 4 runs (13 to 16 atoms): 139 to 200 s each on 8 vCPUs (AMD EPYC).", "a search by a learned potential (OrbMol-v2, with a cheap continuum), with single points and forces by B3LYP-D4 in C-PCM water in PySCF (19 atoms): 246 s on 8 vCPUs (AMD EPYC).", "a search by a learned potential (OrbMol-v2, with a cheap continuum and a closed-shell stand-in for the centre), with single points by B3LYP-D4 in C-PCM water in PySCF (13 atoms): 66 s on 8 vCPUs (Intel Xeon).", "a search by a learned potential (OrbMol-v2, with a cheap continuum and a closed-shell stand-in for the centre), with single points and forces by B3LYP-D4 in C-PCM water in PySCF (19 atoms): 197 s on 8 vCPUs (AMD EPYC).", "relaxation of the likeliest forms by B3LYP-D4 in C-PCM water, in PySCF (3 atoms): 17 s on 4 vCPUs (AMD EPYC).", "vibrations by B3LYP-D4 in C-PCM water, in PySCF (3 atoms): 5 s on 4 vCPUs (AMD EPYC).", "def2-TZVPD single points in PySCF, in four functionals in SMD water, and in ωB97M-V also in C-PCM and a vacuum, 10 runs (3 to 20 atoms): 11 to 958 s each on 4 vCPUs (AMD EPYC).", "vibrations by B3LYP-D4 in C-PCM water, in PySCF, 4 runs (13 to 23 atoms): 157 to 859 s each on 16 vCPUs (AMD EPYC, Intel Xeon).", "a search for forms with more bound waters by a learned potential (OrbMol-v2, with a cheap continuum), with single points by B3LYP-D4 in C-PCM water in PySCF, 2 runs (19 to 29 atoms): 61 to 209 s each on 8 vCPUs (AMD EPYC).", "a search of outer waters by a learned potential (OrbMol-v2, with a cheap continuum), 8 runs (49 to 59 atoms): 453 to 1,255 s each on 32 vCPUs (AMD EPYC, Intel Xeon).", "relaxation with outer waters by B3LYP-D4 in C-PCM water, in PySCF, 11 runs (49 to 56 atoms): 500 to 1,709 s each on 16 vCPUs (AMD EPYC, Intel Xeon).", "a search of outer waters by a learned potential (OrbMol-v2, with a cheap continuum), with a closed-shell stand-in for the centre, 5 runs (49 to 59 atoms): 694 to 1,688 s each on 32 vCPUs (AMD EPYC, Intel Xeon).", "vibrations with outer waters by B3LYP-D4 in C-PCM water, in PySCF, 15 runs (49 to 59 atoms): 1,106 to 4,687 s each on 32 vCPUs (AMD EPYC, Intel Xeon).", "def2-TZVPD single points in PySCF, in three functionals in SMD water, 6 runs (49 to 52 atoms): 899 to 1,033 s each on 16 vCPUs (AMD EPYC, Intel Xeon).", "a search by a learned potential (OrbMol-v2, with a cheap continuum), with single points by B3LYP-D4 in C-PCM water in PySCF (16 atoms): 230 s on 16 vCPUs (AMD EPYC).", "a search by a learned potential (OrbMol-v2, with a cheap continuum), with single points and forces by B3LYP-D4 in C-PCM water in PySCF (32 atoms): 936 s on 16 vCPUs (AMD EPYC).", "relaxation of the likeliest forms by B3LYP-D4 in C-PCM water, in PySCF, 2 runs (26 atoms): 850 to 879 s each on 16 vCPUs (AMD EPYC, Intel Xeon).", "a search by a learned potential (OrbMol-v2, with a cheap continuum and a closed-shell stand-in for the centre), with single points and forces by B3LYP-D4 in C-PCM water in PySCF (32 atoms): 847 s on 16 vCPUs (AMD EPYC).", "def2-TZVPD single points in PySCF, in four functionals in SMD water, and in ωB97M-V also in C-PCM and a vacuum, 4 runs (23 to 26 atoms): 701 to 927 s each on 8 vCPUs (AMD EPYC, Intel Xeon).", "def2-TZVPD single points in PySCF, in three functionals in SMD water, 2 runs (56 to 59 atoms): 1,262 to 1,658 s each on 32 vCPUs (AMD EPYC).", "relaxation with outer waters by B3LYP-D4 in C-PCM water, in PySCF, 2 runs (59 atoms): 752 to 1,391 s each on 32 vCPUs (AMD EPYC, Intel Xeon)."]}